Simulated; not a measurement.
{"formula": "Sc8RuGa2", "space_group": "C2/m", "property": "a calculation that gave no result", "of": {"calculation": "magnetocrystalline anisotropy", "settings": {"functional": "r2SCAN", "self-consistent": false}}, "method": {"name": "magnetocrystalline anisotropy, for the crystal as relaxed in r²SCAN", "program": "dft"}, "caution": "The crystal's structure or ground state is in some doubt; see the notes after the results.", "structure": {"cell": {"a": 16.017, "b": 4.866, "c": 6.464, "beta": 113.22}, "sites": [["Sc", "4i", 0.0975, 0, 0.4267], ["Sc", "4i", 0.1545, 0, 0.9426], ["Sc", "4i", 0.3054, 0, 0.7277], ["Sc", "4i", 0.4849, 0, 0.2206], ["Ru", "2a", 0, 0, 0], ["Ga", "4i", 0.3238, 0, 0.3138]], "relaxed_in": "r²SCAN", "starting_structure": "a calculated one from the Alexandria database"}, "ground_state": {"method": "r²SCAN", "program": "dft", "energy_above_hull_meV_per_atom": 36, "magnetic_order": "ferromagnetic", "kind_of_order_is_decided_in_this_method": false}, "notes_on_the_results": {"notes": ["The anisotropy is not settled, since the spins' response to spin–orbit coupling could not be solved.", "The remaining notes are on the crystal's structure and ground state.", "The magnetic order is undecided, since the lowest states are too close to rank with confidence. DFT often gives a metal weak moments that the real one lacks, so this one's may not be real."]}, "run_times": {"this_calculation": ["r²SCAN single point with force-theorem magnetic anisotropy, stopped by an error (11 atoms, 243 k-points, spin-polarised): 60 s on 16 vCPUs (AMD EPYC)."]}}